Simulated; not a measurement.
{"formula": "Y(SeO4)F", "space_group": "C2/m", "property": "Bader charges", "method": {"name": "r²SCAN, with Bader's analysis of the density", "program": "our DFT code", "known_error": "In our tests on over 100 crystals, our DFT code's and VASP's mean charges of an element differed by 0.01 e in the median, and by about 0.3 e at most, in perchlorates, where our DFT code's match a calculation with all the electrons."}, "notes": ["Sites are numbered by element in the order of the structure's list, and are given only where an element's atoms differ by 0.05 e or more.", "A Bader charge is not an oxidation state: in a salt it's usually smaller, and in an alloy it also counts how the atoms share the space.", "Our own script averages the atoms' charges, and gives any maximum of the density on a bond between two like atoms of a non-metal or metalloid to those atoms.", "The remaining notes are on the crystal's structure and ground state.", "The gap in r²SCAN is typically 20 to 30% too narrow, by our tests."], "values": {"mean_charges_e": {"Y": 2.39, "Se": 3.06, "O": -1.16, "F": -0.79}, "charges_of_unlike_sites_e": {"O1": -1.12, "O2": -1.15, "O3": -1.2}, "mean_basin_volumes_Å3": {"Y": 12.0, "Se": 8.2, "O": 15.9, "F": 15.5}}, "structure": {"cell": {"a": 9.065, "b": 7.114, "c": 6.657, "beta": 106.1}, "sites": [["Y", "4i", 0.2053, 0, 0.1199], ["Se", "4i", 0.35, 0, 0.7188], ["O", "4i", 0.2392, 0, 0.4824], ["O", "4i", 0.469, 0, 0.2686], ["O", "8j", 0.1922, 0.3228, 0.1438], ["F", "4i", 0.0226, 0, 0.8258]], "relaxed_in": "r²SCAN", "starting_structure": "a calculated one from the Alexandria database"}, "ground_state": {"method": "r²SCAN", "program": "our DFT code", "energy_above_hull_meV_per_atom": 0, "magnetic_order": "none"}, "notes_on_the_results": {"notes": ["The basins leave out 4% of the cell, where the density is under 0.001 electrons per bohr³."]}, "run_times": {"this_property": ["Our DFT code, r²SCAN single point with Bader charges (14 atoms, 192 k-points): 23 s on 4 vCPUs (AMD EPYC)."]}}